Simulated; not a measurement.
{"formula": "Ba2Zn3Al5", "space_group": "P-4m2", "property": "electric field gradients and quadrupole couplings", "method": {"name": "r²SCAN", "program": "dft", "known_error": "In our tests on 74 crystals, 83 quadrupole couplings of various elements lay typically 10% from the measured ones, and within 25% four times in five, though small ones can be far off."}, "notes": ["The gradients are for atoms at rest. Vzz is the tensor's principal value of largest size. A coupling is the size of eQVzz/h, for the isotope's tabulated quadrupole moment Q (Stone, IAEA, INDC(NDS)-0833, 2021). A site's number counts its element's sites in the structure's order."], "caution": "Some of these results are doubtful; see the notes after them.", "values": {"sites": {"Ba": {"Vzz_1e21_V_per_m2": 3.29, "asymmetry": 0.18, "isotope": "137Ba", "quadrupole_coupling_size_MHz": 18.8, "highest_NQR_line_MHz": 9.44}, "Zn1": {"Vzz_1e21_V_per_m2": -0.77, "asymmetry": 0.0, "isotope": "67Zn", "quadrupole_coupling_size_MHz": 2.27, "highest_NQR_line_MHz": 0.68}, "Zn2": {"Vzz_1e21_V_per_m2": 1.79, "asymmetry": 0.57, "isotope": "67Zn", "quadrupole_coupling_size_MHz": 5.28, "highest_NQR_line_MHz": 1.5}, "Al1": {"Vzz_1e21_V_per_m2": -1.62, "asymmetry": 0.0, "Vzz_axis": "along c", "isotope": "27Al", "quadrupole_coupling_size_MHz": 5.75, "highest_NQR_line_MHz": 1.73}, "Al2": {"Vzz_1e21_V_per_m2": -2.12, "asymmetry": 0.0, "Vzz_axis": "along c", "isotope": "27Al", "quadrupole_coupling_size_MHz": 7.52, "highest_NQR_line_MHz": 2.26}, "Al3": {"Vzz_1e21_V_per_m2": -1.93, "asymmetry": 0.0, "Vzz_axis": "along c", "isotope": "27Al", "quadrupole_coupling_size_MHz": 6.83, "highest_NQR_line_MHz": 2.05}, "Al4": {"Vzz_1e21_V_per_m2": -0.05, "asymmetry": 0.84, "Vzz_axis": "along c (towards a neighbouring Zn)", "isotope": "27Al", "quadrupole_coupling_size_MHz": 0.187, "highest_NQR_line_MHz": 0.051}}}, "structure": {"cell": {"a": 4.5, "c": 11.233}, "sites": [["Ba", "2g", 0, 0.5, 0.2467], ["Zn", "1a", 0, 0, 0], ["Zn", "2g", 0, 0.5, 0.8768], ["Al", "1b", 0.5, 0.5, 0], ["Al", "1c", 0.5, 0.5, 0.5], ["Al", "1d", 0, 0, 0.5], ["Al", "2g", 0, 0.5, 0.6368]], "relaxed_in": "r²SCAN", "starting_structure": "a calculated one from the Alexandria database"}, "ground_state": {"method": "r²SCAN", "program": "dft", "energy_above_hull_meV_per_atom": 30, "magnetic_order": "none"}, "notes_on_the_results": {"notes": ["At Al4, a coarser mesh of k-points changes the gradient by 14%.", "By Löwdin's projections, Al1's p orbital along the axis of Vzz holds 0.96 electrons, and the two across it 0.98 each on average; Al2's p orbital along the axis of Vzz holds 0.79 electrons, and the two across it 0.64 each on average; Al3's p orbital along the axis of Vzz holds 0.78 electrons, and the two across it 0.64 each on average. These counts move charge from anions to cations, so they compare only between sites with like neighbours, and to about 0.03 electron. In our tests an imbalance of under 0.2 electron followed the gradient poorly.", "At Ba, Zn1 and Zn2, a coarser mesh of k-points may change the gradient by up to a quarter, or by 0.04 × 10²¹ V/m² where it is small.", "Where the asymmetry is near 1, Vzz's sign and axis say little.", "The remaining notes are on the crystal's structure and ground state.", "Another structure of this formula, one from Alexandria in space group Ibam, lies 16 meV per atom below the crystal."]}, "run_times": {"this_property": ["r²SCAN single point with electric field gradients (10 atoms, 1,620 k-points): 17 s on 16 vCPUs (AMD EPYC).", "r²SCAN single point with electric field gradients (10 atoms, 784 k-points): 27 s on 4 vCPUs (AMD EPYC).", "r²SCAN single point (10 atoms, 384 k-points): 43 s on 4 vCPUs (Intel Xeon).", "Together these used 9.2 vCPU-minutes."]}}